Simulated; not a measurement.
{"formula": "RaO", "space_group": "Fm-3m", "property": "band gap under pressure", "method": {"name": "r²SCAN, from cells of slightly less and more volume with the shape and atoms relaxed, at 0 K", "program": "dft", "known_error": "In our tests of r²SCAN on nine mostly stiff crystals without moments, the gap's dE/d ln V was on average 1.0 eV from the measured one and its dE/dP 7 meV per GPa, though a soft crystal's error per GPa can be many times that."}, "notes": ["The slopes leave out spin–orbit coupling, which can change them.", "The remaining notes are on the crystal's structure and ground state.", "Nearly all the compounds of Ra from which the hull is built are copies of like elements' compounds, so a missing competing phase is likelier than usual.", "The gap in r²SCAN is typically 20 to 30% too narrow, by our tests.", "With spin–orbit coupling a gap in r²SCAN is usually too narrow, so it needn't be nearer the real one than the gap without."], "values": {"gap_slope_with_pressure_meV_per_GPa": -48.8, "gap_slope_with_log_volume_eV": 3.3, "least_direct_gap_slope_with_log_volume_eV": 3.3, "hydrostatic_bulk_modulus_GPa": 67.5}, "structure": {"cell": {"a": 5.731}, "sites": [["Ra", "4a", 0, 0, 0], ["O", "4b", 0.5, 0.5, 0.5]], "relaxed_in": "r²SCAN", "starting_structure": "a guess, made by putting other elements into another crystal's structure, with its cell estimated from like compounds, by learned potentials and a fit to DFT's volumes"}, "ground_state": {"method": "r²SCAN", "program": "dft", "energy_above_hull_meV_per_atom": 0, "band_gap_eV": 2.24, "band_gap_with_spin_orbit_eV": 2.11, "magnetic_order": "none"}, "notes_on_the_results": {"notes": ["With 2% less and more volume (steps of 0.02 in ln V), and the shape and atoms relaxed, the pressure changes by +1.41 and −1.29 GPa, which is a bulk modulus of 67.5 GPa.", "The r²SCAN gap changes by −68 meV when squeezed and by +64 meV when stretched, so dE/d ln V is 3.30 eV and dE/dP is −48.8 meV per GPa.", "The gap stays direct, so the least direct gap has nearly the same slope."]}, "run_times": {"this_property": ["r²SCAN relaxation in a fixed cell, 3 runs (2 atoms, 9×9×9 k-mesh, 1 step): 5 to 6 s each on 4 vCPUs (Intel Xeon), summing to 17 s.", "r²SCAN single point with band energies, 3 runs (2 atoms, 6×6×6 k-mesh, bands at 34 k-points): 3 to 4 s each on 4 vCPUs (Intel Xeon), summing to 10 s.", "Together these used 1.8 vCPU-minutes."]}}